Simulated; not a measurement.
{"formula": "KErSnCl6", "space_group": "P312", "property": "band gap", "method": {"name": "HSE06, without phonons or spin–orbit coupling, but for the values that name the coupling", "program": "our DFT code"}, "notes": ["HSE06's band edges were sought on its k-mesh, at points where the ground state's bands lie at or near their edges, and where its own levels pointed to a narrower gap. So a place that symmetry doesn't fix is usually taken from those bands, and is only rough.", "Real 4f levels can lie within the gap, and absorb light below it.", "Coordinates of k are in the reciprocal axes of the conventional cell.", "The remaining notes are on the crystal's structure and ground state.", "Er is calculated as trivalent, with its 4f electrons held in the core, so their moment and levels are left out. Its PAW file is pslibrary's, regenerated with an added f projector that was set by agreement with VASP.", "The ground state's values with spin–orbit coupling are our DFT code's without it, plus the changes that VASP finds in r²SCAN, since our DFT code can't add it with our PAW files that hold 4f electrons in the core."], "caution": "The crystal's structure or ground state is in some doubt; see the notes after the results.", "values": {"band_gap_eV": 4.73, "gap_type": "indirect", "valence_top_at": "near k = (0.67, −0.33, 0.23)", "conduction_bottom_at": "A", "least_direct_gap_eV": 4.8, "least_direct_gap_at": "A", "band_gap_with_spin_orbit_eV": 4.62, "least_direct_gap_with_spin_orbit_eV": 4.63}, "structure": {"cell": {"a": 7.134, "c": 6.335}, "sites": [["K", "1a", 0, 0, 0], ["Er", "1d", "1/3", "2/3", 0.5], ["Sn", "1f", "2/3", "1/3", 0.5], ["Cl", "6l", 0.0232, 0.3762, 0.2648]], "relaxed_in": "r²SCAN+rVV10", "starting_structure": "a calculated one from the Alexandria database"}, "ground_state": {"method": "r²SCAN+rVV10", "program": "our DFT code", "energy_above_hull_meV_per_atom": 38, "band_gap_eV": 4.12, "band_gap_with_spin_orbit_eV": 4.02, "magnetic_order_without_4f_moments": "none"}, "notes_on_the_results": {"notes": ["The gap with spin–orbit coupling is HSE06's, less the 0.11 eV that the coupling takes from the gap in VASP's r²SCAN on this structure. That is only an estimate, and may be too wide, since VASP's band edges weren't searched for. The least direct gap with it is estimated in the same way. The coupling can't be added in our DFT code, since our PAW files with 4f electrons in the core are only scalar-relativistic.", "The remaining notes are on the crystal's structure and ground state.", "The ground state's band edges weren't searched for again with spin–orbit coupling, so its gap with that may be too wide."], "on_the_method": {"known_error": "In our tests on ten ionic halides to which it gave 4 to 6 eV, HSE06 was 1.1 to 2.6 eV narrower than the measured band gap."}}, "run_times": {"this_property": ["Our DFT code, HSE06 single point with band energies (9 atoms, 3×3×3 k-mesh, bands at 5 k-points): 66 s on 16 vCPUs (Intel Xeon)."]}}